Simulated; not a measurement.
{"fragment": "Al(CH3CH(CH2)CH3)2(N(CH3)2)", "formula": "AlC10H24N", "abbreviations": {"CH3CH(CH2)CH3": "isobutyl, C4H9"}, "face": "Al₃Sc(111)", "about": "Part of a network of reactions for the thermal atomic layer deposition of Al3Sc on itself. The slab was cut from the crystal at rev-vdW-DF2's lattice (a = 4.094 Å), and is 7.3 Å thick, with its lowest 50% of atoms held and Al and Sc outermost. In rev-vdW-DF2 it had the lowest surface energy of 9 endings of 5 low-index faces that aren't polar, each in its smallest cell, at chemical potentials midway between those of the film's equilibria with its two neighbouring solids. In rev-vdW-DF2's tests of this slab with Cl, CO and an adatom, a finer k-mesh than the energies' moved an energy of adsorption by up to 0.03 eV (2.3%), a wider cell (where the site was the same) by 0.04 eV (2.8%), and more held layers by 0.11 eV (7.6%), where the percentages are of those energies' mean size.", "method": "Plane-wave PAW DFT. rev-vdW-DF2 made the structures and vibrations, from starts that learned potentials proposed, and r²SCAN+rVV10, optB88-vdW and RPBE are single points on those structures. optB88-vdW is close kin to rev-vdW-DF2, so their agreement shows little, and RPBE has no dispersion, so it binds large fragments too weakly. A star marks what is adsorbed. Each fragment is alone in its cell on a clean face, where a film that grows is crowded and rough. Energies are electronic, with no zero-point energy unless they say so. The slab is Al84Sc28, with its lowest 56 atoms held, in a cell of 2.03 nm² by 25 Å, with a dipole correction. Its k-mesh is 2×2 shifted for structures and 2×2 shifted for energies, which are extrapolated from a Gaussian smearing of 0.2 eV. Each energy had a search for lower electronic states. rev-vdW-DF2's also tested for a magnet, and the other methods have spin only where it found one. Free molecules and solids were relaxed in rev-vdW-DF2 too, in cells and meshes of their own, and each method has one cutoff for them and the slab. Atoms count as bonded within 1.22 times the sum of their covalent radii plus 0.1 Å, and hollows of different stacking aren't told apart. Wavenumbers are with the slab held still, so by the reduced mass the stretch of a bond to one of its atoms is too low, by up to about half where that atom is much the lighter.", "search": "The learned potential PET-MAD relaxed 112 starts, which were made by docking it at random sites. It then tried 96 changes to the lowest. Another learned potential relaxed 144 more starts. DFT relaxed 4 of the proposed structures.", "known_errors": ["Against 9 binding energies of H, O and small molecules on Ru, Rh and Ir, derived from measurements, the mean absolute error was 0.33 eV (29% of the mean size) in rev-vdW-DF2, 0.49 (43%) in r²SCAN+rVV10, 0.33 (29%) in optB88-vdW and 0.29 (25%) in RPBE. In rev-vdW-DF2, all of them were too strong. RPBE's error is mostly that of NH₃ and two alkanes, which it binds too weakly or not at all. In rev-vdW-DF2, 7 differences between them of over 0.2 eV (0.61 on average) were 25% off, and 100% had the right sign. So rev-vdW-DF2 missed our pass mark (0.2 eV and 25%, with differences under 50% off and 85% right in sign). Trends between faces are barely tested. No measured case had a halogen, a precursor or a large ligand, or was on Mo or a compound.", "In all 26 whole reactions that were checked against tabulated enthalpies (of metal halides, carbonyls and RuO₄), all four methods put the way from the gaseous precursor to the film too far uphill, by a mean 1.6 to 1.9 eV a molecule (47% to 57% of the mean size). Their spread doesn't show this error, and how it's shared among the steps is unknown.", "A random 75 early fragments were searched again, about three times as hard and from another seed. In rev-vdW-DF2 that found a state over 0.1 eV lower (3% of a mean formation energy) in 6 of them, by at most 0.8 eV. The larger ones among them had had about 50 to 65 starts on PET-MAD, where later ones have 112."], "first_starts_that_became_something_else_on_PET-MAD": {"Al(CH3CH(CH2)CH3)2* + N(CH3)2*": 1}, "adsorption_energy_eV": {"reaction": "Al(CH3CH(CH2)CH3)2(N(CH3)2)(g) → Al(CH3CH(CH2)CH3)2(N(CH3)2)*", "rev-vdW-DF2": -2.01, "r²SCAN+rVV10": -2.06, "optB88-vdW": -2.12, "RPBE": -0.05, "range": "2.07 eV, 133% of their mean size (0.11 eV without RPBE)", "signs": "agree"}, "formation_energy_eV": {"reaction": "Al(solid) + 10 CH4(g) + NH3(g) → Al(CH3CH(CH2)CH3)2(N(CH3)2)* + 9.5 H2(g)", "rev-vdW-DF2": 4.72, "r²SCAN+rVV10": 5.57, "optB88-vdW": 4.34, "RPBE": 8.44, "range": "4.10 eV, 71% of their mean size (1.23 eV without RPBE)", "signs": "agree"}, "desorption": {"about": "Whole, by detailed balance with an ideal gas, assuming that every collision sticks with no barrier, on 15 sites a nm². It may react sooner. The adsorbate's atoms vibrate harmonically on a rigid slab, with imaginary modes and those under 50 cm⁻¹ raised to that, which understates the entropy of what is loosely bound.", "°C": [200, 300, 400], "rev-vdW-DF2_zero_point_change_on_adsorbing_eV": -0.02, "free_energy_of_adsorption_at_10_Pa_eV": {"rev-vdW-DF2": [-0.46, -0.14, 0.18], "r²SCAN+rVV10": [-0.51, -0.19, 0.13], "optB88-vdW": [-0.57, -0.25, 0.07]}, "log10_rate_constant_per_s": {"rev-vdW-DF2": [-1.1, 2.5, 5.1], "r²SCAN+rVV10": [-1.7, 2.1, 4.7], "optB88-vdW": [-2.3, 1.6, 4.2], "range": [1.2, 0.9, 0.9]}, "unbound_at_this_structure_or_too_weakly_bound_for_a_rate_in": ["RPBE"]}, "in_rev-vdW-DF2": {"bonded": "Al to 2 Al and 1 Sc; N to 1 Sc", "bonds_to_the_slab_Å": {"Al1–Al(s)": [2.94, 3.0], "Al1–Sc(s)": [3.12], "N32–Sc(s)": [2.29]}, "own_bonds_Å": {"Al1–C2": 2.02, "C2–C5": 1.53, "C5–C7": 1.53, "C5–C11": 1.53, "Al1–C15": 2.03, "C15–C18": 1.53, "C18–C20": 1.53, "C18–C24": 1.53, "Al1–N32": 1.97, "C28–N32": 1.48, "N32–C33": 1.48}, "bader_charge_e": -0.46, "bader_charges_e": {"Al1": 1.94, "C2": -0.63, "C5": 0.08, "C7": 0.02, "C11": -0.04, "C15": -0.64, "C18": 0.09, "C20": 0.02, "C24": 0.02, "C28": 0.3, "N32": -1.36, "C33": 0.3}, "work_function_eV": {"clean": 4.43, "with_it": 4.16}, "d_band_centre_of_the_bonded_atoms_when_clean_eV": 1.96, "largest_move_of_a_slab_atom_Å": 0.33, "wavenumbers_cm-1": "35 50 54 69 73 84 91 103 122 130 152 157 174 186 197 209 234 247 253 275 278 296 309 317 330 347 385 401 405 416 429 494 567 587 626 656 803 806 873 875 888 927 933 940 947 978 1003 1018 1044 1046 1072 1086 1124 1126 1140 1143 1146 1182 1186 1197 1228 1253 1285 1287 1311 1344 1355 1361 1379 1381 1390 1407 1414 1417 1425 1429 1432 1436 1438 1442 1443 1446 1450 1472 2663 2776 2833 2845 2861 2863 2881 2892 2907 2913 2918 2921 2923 2928 2933 2966 2974 2982 2984 2988 2990 2993 2993 2997", "poses_and_their_eV_above_it_on_the_structures_mesh": [["Al to 2 Al and 1 Sc; N to 1 Sc", 0.0], ["Al to 2 Al and 1 Sc; C to 1 Sc; H to 1 Sc; N to 1 Al", 0.05], ["Al to 1 Al and 1 Sc; N to 1 Sc", 0.07]], "structure_Å": "Al1 0.00 0.00 2.51; C2 -0.90 -1.33 3.74; H3 -1.57 -0.71 4.37; H4 -0.07 -1.62 4.40; C5 -1.66 -2.59 3.31; H6 -1.10 -3.09 2.49; C7 -1.78 -3.62 4.45; H8 -2.32 -4.52 4.11; H9 -2.33 -3.19 5.30; H10 -0.79 -3.93 4.80; C11 -3.05 -2.24 2.78; H12 -3.56 -3.13 2.34; H13 -3.71 -1.86 3.58; H14 -2.98 -1.41 2.04; C15 -0.30 1.88 3.22; H16 0.50 2.55 2.85; H17 -0.08 1.73 4.30; C18 -1.64 2.62 3.11; H19 -1.83 2.77 2.02; C20 -1.57 4.01 3.75; H21 -1.38 3.92 4.84; H22 -2.51 4.56 3.62; H23 -0.76 4.61 3.32; C24 -2.82 1.82 3.66; H25 -2.96 0.87 3.11; H26 -3.75 2.39 3.58; H27 -2.65 1.57 4.72; C28 2.30 -1.66 3.04; H29 3.35 -1.92 2.81; H30 2.19 -1.62 4.14; H31 1.65 -2.46 2.66; N32 1.93 -0.36 2.43; C33 2.76 0.68 3.08; H34 3.84 0.47 2.93; H35 2.58 0.71 4.18; H36 2.55 1.67 2.67; Sc(s) 2.01 -0.37 0.15; Al(s) -0.17 1.54 -0.06; Al(s) -0.72 -1.31 -0.03"}, "run_times": ["a search for a fragment's poses with the learned potential PET-MAD (148 atoms): 1,205 s on 16 vCPUs (AMD EPYC).", "relaxations with a learned potential, and not DFT (148 atoms): 22 s on one shared H100.", "rev-vdW-DF2 relaxation of a slab, 5 runs (112 to 148 atoms): 53 to 383 s each on 16 vCPUs (AMD EPYC, Intel Xeon).", "rev-vdW-DF2 single point on a slab, with a search for lower electronic states, 4 runs (112 to 148 atoms): 30 to 324 s each on 16 vCPUs (AMD EPYC).", "r²SCAN+rVV10 single point on a slab, with a search for lower electronic states, 2 runs (112 to 148 atoms): 126 to 140 s each on 16 vCPUs (AMD EPYC).", "optB88-vdW single point on a slab, with a search for lower electronic states, 2 runs (112 to 148 atoms): 43 to 58 s each on 16 vCPUs (AMD EPYC).", "RPBE single point on a slab, with a search for lower electronic states, 2 runs (112 to 148 atoms): 31 to 48 s each on 16 vCPUs (AMD EPYC, Intel Xeon).", "rev-vdW-DF2 force constants of an adsorbate by finite differences in the DFT code, 6 runs (148 atoms): 701 to 2,001 s each on 16 vCPUs (AMD EPYC, Intel Xeon)."]}